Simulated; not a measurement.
{"formula": "NaYbSiO4", "space_group": "Pnma", "property": "orbital make-up of the electronic states", "method": {"name": "r²SCAN, with Löwdin's projections of the states", "program": "our DFT code", "known_error": "In our tests on 61 crystals, our DFT code and VASP agreed within 0.05 eV on a centre and 1 point on a share nine times in ten, but another choice of orbitals often changes a share by 10 to 60% of itself, and typically moves a centre by 0.1 eV, or by 0.3 for an early metal's d and 0.7 for a metal's p."}, "notes": ["Our DFT code projects the states on free atoms' orbitals, made orthogonal by Löwdin's method, and our own script averages over energy, so counts and shares are approximate.", "A shell's centre is the mean energy of the middle 80% of its filled states, over all its element's atoms, and its marks are the means around their 10% and 90% points. Its count includes its share of the bonds, so a formally empty shell has one too.", "What a shell has below the lowest energy that is counted, as in the 2s bands of N, O and F, is left out, so its count can be short.", "Energies are from the valence-band top, and states are counted down to −12 eV. A shell may have gaps between its marks, so its centre is a mean and needn't be a level. Weight in a distant band can pull a mark far out, and the centre too.", "The shares of the highest filled and the lowest empty state are means over any states that are degenerate with them. Those within 0.3 eV can differ, since a flatter band nearby can outweigh that state.", "The rest of the states lies in shells that aren't named, such as most elements' outer s, or in no orbital, as between the atoms. Most metals' empty p shells aren't projected on, so their neighbours' counts and shares take in part of that weight.", "The d shell of Yb is wide enough to take in part of the neighbours' states, so its weight in the filled states can be too high.", "These states are calculated without spin–orbit coupling, which would split Yb 4f.", "The remaining notes are on the crystal's structure and ground state.", "r²SCAN binds trivalent Yb too weakly, by about 0.6 eV for each Yb atom beyond its usual error, and divalent YbCl₂ by 0.4, in our tests against measurement. It also puts Yb's filled 4f levels too high, which narrows the gap of a compound of divalent Yb or closes it.", "Beside the open 4f shell of trivalent Ce, Eu or Yb, the gap in r²SCAN usually opens at the 4f levels, and was 4 to 8 times too narrow in our tests on five oxides.", "With spin–orbit coupling a gap in r²SCAN is usually too narrow, so it needn't be nearer the real one than the gap without.", "r²SCAN can choose the wrong magnetic order, or give one to a crystal that really has none."], "caution": "The crystal's structure or ground state is in some doubt; see the notes after the results.", "structure": {"cell": {"a": 11.03, "b": 6.342, "c": 5.085}, "sites": [["Na", "4a", 0, 0, 0], ["Yb", "4c", 0.2206, 0.25, 0.4992], ["Si", "4c", 0.4006, 0.25, 0.9401], ["O", "4c", 0.0395, 0.25, 0.6655], ["O", "4c", 0.3877, 0.25, 0.2554], ["O", "8d", 0.1714, 0.5501, 0.2984]], "relaxed_in": "r²SCAN", "starting_structure": "a calculated one from the Materials Project"}, "values": {"filled_shells": {"Yb 5d": {"electrons_per_atom": 1.2, "centre_eV": -3.15, "lower_mark_eV": -5.1, "upper_mark_eV": -1.3}, "Yb 4f": {"electrons_per_atom": 13.0, "centre_eV": -1.36, "lower_mark_eV": -2.5, "upper_mark_eV": -0.3}, "Si 3p": {"electrons_per_atom": 0.9, "centre_eV": -4.09, "lower_mark_eV": -4.6, "upper_mark_eV": -2.5}, "O 2p": {"electrons_per_atom": 5.1, "centre_eV": -2.51, "lower_mark_eV": -4.9, "upper_mark_eV": -0.8}}, "shares_within_0.3_eV_of_the_valence_band_top_percent": {"Yb 4f": 78, "O 2p": 20, "the rest": 1}, "shares_within_0.3_eV_of_the_conduction_band_bottom_percent": {"Yb 4f": 93, "O 2p": 5, "the rest": 1}, "shares_of_the_highest_filled_state_percent": {"Yb 4f": 53, "O 2p": 45, "the rest": 1}, "shares_of_the_lowest_empty_state_percent": {"Yb 4f": 96, "O 2p": 3, "the rest": 1}, "other_spins_edge_below_the_valence_band_top_eV": 0.33, "other_spins_edge_above_the_conduction_band_bottom_eV": 3.73, "top_and_bottom_have_opposite_spins": false}, "ground_state": {"method": "r²SCAN", "program": "our DFT code", "energy_above_hull_meV_per_atom": 0, "magnetic_order": "ferromagnetic", "kind_of_order_is_decided_in_this_method": false}, "notes_on_the_results": {"notes": ["The remaining notes are on the crystal's structure and ground state.", "Learned potentials relaxed some other structures of this formula and put them higher, and DFT didn't calculate them, so one may still be lower.", "The magnetic order is undecided, since the lowest states are too close to rank with confidence.", "The gap depends on the order: in r²SCAN and on the same k-points, another state, with opposed spins and no net moment, has a gap that is 0.15 eV wider."]}, "run_times": {"this_property": ["Our DFT code, r²SCAN single point with density of states (28 atoms, 90 k-points, 495-point k-mesh for the density of states, spin-polarised): 2.4 min on 16 vCPUs (AMD EPYC)."]}}